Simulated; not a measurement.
{"property": "capture of carriers at a defect's level", "host": "polar orthorhombic HfO₂", "formula": "HfO2", "space_group": "Pca2_1", "defect": "N on a site of O", "symbol": "N_O", "level": "(+2/+1)", "lies_on": "site 1 of O's 2 kinds (3 Hf at a mean 2.10 Å in the crystal)", "method": "Every value is calculated by DFT, and not measured, in our plane-wave PAW DFT code. Each is under its method's name: the screened hybrid HSE06; DD-r²SCAN, which is r²SCAN with a share of 1/ε∞ = 0.212 of unscreened exact exchange; the middle-range hybrid HISS; or plain r²SCAN, whose gap is too narrow. The cell has 144 sites, on r²SCAN's lattice, with one mean-value k-point and smooth cutoffs centred on 510 eV (HSE06 and HISS) and 540 eV (DD-r²SCAN and r²SCAN). Each charge's start came from a search of many sites, shapes and spins in r²SCAN and HSE06, on an earlier build. HSE06 relaxed those starts. To find two states that a downhill path joins, one charge's structure is then given the other charge and relaxed. Each method relaxed both states at those spins, and followed each along the line through the minima, with closed shells kept unpolarised. Lower electronic states were searched for at both minima's structures, and not at the other points. The points take a looser SCF tolerance than the default, which moved a test's energy by under 0.2 meV. Where the carrier leaves its orbital on the defect, the difference of the two curves is extended as a straight line. Levels have Kumagai and Oba's correction (Phys. Rev. B 89, 195205), and count from that method's own band edges. The ions beyond the cell are added, as a second vibration that a point charge displaces, to the relaxation energies, Huang–Rhys factors, light, barriers and cross-sections. Cross-sections follow Alkauskas, Yan and Van de Walle (Phys. Rev. B 90, 075202), on each method's anharmonic curves. All take HSE06's electron–phonon coupling with the bands within 26 meV of the edge, uncorrected for the cell's charge, and a point charge's Sommerfeld factor at HSE06's harmonic mean mass. That analysis is by our own code. There is no spin–orbit coupling, dispersion term, vibrational entropy or narrowing of the gap by vibrations.", "lab_check": {"result": "This kind missed most of the marks that were set before it was compared with measurements. Only its levels passed. The figures are HSE06's, mostly for Si, Ge and GaN, and no gate oxide or silicon nitride was checked.", "levels": "Passed in HSE06 and DD-r²SCAN, and missed in the other two. 55 of 57 were found, and missed by 0.13 eV on average (10% of the gap), and by up to 0.67. DD-r²SCAN's missed by 0.13, HISS's by 0.18 and r²SCAN's by 0.28. Differences within a host missed by 0.14 eV, which is 90% of their mean size, though those over 0.2 eV had the right sign in 93% of pairs. The only three in oxides (Ga₂O₃ and ZnO) were all about 0.4 eV too shallow (34 to 71% of their depth). HSE06's gaps of GaN and AlN are 8% too narrow, and the other hybrids' 5 to 16% too wide. Oxides' gaps may be further off.", "relaxation_energies": "Missed. 20 were too large by 0.17 eV on average (53% of the measured mean), as an offset and not a factor, and the other hybrids' were larger still. In GaN about 0.07 eV of that comes from how the measured ones are defined. Changes within a host were good to 28%, and those over 0.1 eV had the right sign in 96% of pairs. Ten phonon energies were 37% too low, largely as they leave out the ions beyond the cell.", "light": "Missed. All 16 energies were too low, by 0.45 eV on average (17%; DD-r²SCAN's missed by 12% and HISS's by 11%) and by up to 1.3 in ZnO, though changes over 0.2 eV within a host all had the right sign. Ten widths in GaN were within 11% on average, but their order was unreliable.", "cross_sections": "Missed badly. 30 of 44 got a value. The 16 that release under three times their relaxation energy were off by a median factor of 10, and by up to 10⁵. The other 14 were off by a median factor of about 6,000, and by up to 10¹⁰ or more, nearly all too low, as were all 7 at attractive centres.", "barriers": "Missed. The cross-sections' own had a value for only 11, which missed by 0.02 eV on average, or as much as their size. Of the 16 classical barriers on the curves, 8 were under 0.1 eV, and the rest were 0.12 to 2.3 eV. So a high barrier or a small cross-section here doesn't show that the real capture is slow."}, "known_error": "A random sample, of 69 levels of 25 defects, was repeated in HSE06 in a cell about twice as large, at one k-point. In gaps over 2 eV the levels moved by 0.3% of the gap on average, the relaxation energies by 1.5% of their mean and the barriers by 5% of theirs. In narrower gaps those were 1.3%, 7% and 27%, the last mostly in a few cases. Cross-sections typically moved under twofold, but at worst by over 10⁵ (in Ge). By the later, fuller set of those repeats, about one in nine distances between the minima, and one in seven Huang–Rhys factors, moved by 10% or more. Searching 26 crossings in all coordinates changed their barriers by about 20% of their mean, and lowered 5 by over 0.1 eV. In a small cell, VASP's HSE06 repeated 172 sums of the two relaxation energies to 0.3% of their mean in the wider gaps, and to 0.5% in the narrower. In one more it ended in another electronic state, and was 55% higher. A barrier that rests on an extended curve is rough. Searching 61 defects again, with three times the random moves, found a lower state at 7 of their 183 stable charges (4%).", "definitions": "Q is the mass-weighted distance along the straight line from the higher charge's minimum (x = 0) to the lower's (x = 1). A charge's relaxation energy is its energy at the other's structure above its own minimum. Its phonon energy is from the cell's curvature along Q about that minimum, and its Huang–Rhys factor counts the phonons in its relaxation. A barrier on the curves is the least classical energy at which the two states meet, with the carrier at its band's edge. Tunnelling or a crossing off the line can make a real activation energy far lower, and a repulsive centre's field adds to it. Marcus's is (released − λ)²/4λ, for the mean relaxation energy λ, where the two are within twofold. A capture is inverted if it releases more than the final charge's relaxation energy. Light's energies are vertical ones, between the level and that band's edge. They're given where they lie in the gap and both charges keep the carrier on the defect, and don't show that it glows. A width is at half height, for a Gaussian. It takes one vibration along the line for all those in the cell, and so is narrower than they would give wherever soft and stiff ones both take part. A cross-section is for direct capture by many phonons alone, into one final structure, and is the coefficient over √(3kT/m), with the density-of-states mass. It leaves out capture through excited or hydrogen-like states, other vibrations, Auger capture and light, so a real one can be far larger. The carrier is taken to be in its band, though many oxides trap holes by themselves. A host's atom between the sites, with an empty site beside it, has sometimes just swung aside by about 1 Å, with its bonds whole. A small v is a vacancy.", "band_gap_eV": {"HSE06": 6.09, "DD-r²SCAN": 6.88, "HISS": 6.97, "r²SCAN": 4.94}, "level_above_valence_band_eV": {"HSE06": 2.1, "DD-r²SCAN": 2.54, "HISS": 2.73, "r²SCAN": 1.3}, "distance_between_the_minima_u½Å": {"HSE06": 2.75, "DD-r²SCAN": 2.77, "HISS": 2.74, "r²SCAN": 2.76}, "longest_move_of_an_atom_Å": {"HSE06": 0.21, "DD-r²SCAN": 0.21, "HISS": 0.2, "r²SCAN": 0.23}, "part_of_each_relaxation_energy_from_ions_beyond_the_cell_eV": 0.29, "states": [{"charge": 2, "net_spin_μB": 1, "structure_in_HSE06": "One N lies 0.98 Å from a 3-fold site of O, with 1 O at 1.38 Å and 2 Hf at 2.10 to 2.20 Å.", "relaxation_energy_eV": {"HSE06": 1.25, "DD-r²SCAN": 1.29, "HISS": 1.34, "r²SCAN": 1.15}, "phonon_energy_meV": {"HSE06": 35, "DD-r²SCAN": 35, "HISS": 36, "r²SCAN": 33}, "Huang_Rhys_factor": {"HSE06": 31.0, "DD-r²SCAN": 32.0, "HISS": 33.0, "r²SCAN": 29.0}}, {"charge": 1, "net_spin_μB": 0, "structure_in_HSE06": "One N lies 0.77 Å from a 3-fold site of O, with 1 O at 1.53 Å and 2 Hf at 2.01 to 2.12 Å.", "relaxation_energy_eV": {"HSE06": 1.23, "DD-r²SCAN": 1.27, "HISS": 1.31, "r²SCAN": 1.17}, "phonon_energy_meV": {"HSE06": 31, "DD-r²SCAN": 31, "HISS": 33, "r²SCAN": 30}, "Huang_Rhys_factor": {"HSE06": 34.0, "DD-r²SCAN": 35.0, "HISS": 35.0, "r²SCAN": 33.0}}], "electron_capture": {"reaction": "N_O(+2) + e⁻ → N_O(+1)", "centre": "attractive", "energy_released_eV": {"HSE06": 3.99, "DD-r²SCAN": 4.33, "HISS": 4.24, "r²SCAN": 3.64}, "Marcus's_barrier_eV": {"HSE06": 1.51, "DD-r²SCAN": 1.82, "HISS": 1.6, "r²SCAN": 1.32}, "emitted_light_eV": {"HSE06": 2.75, "DD-r²SCAN": 3.06, "HISS": 2.93, "r²SCAN": 2.47}, "its_width_at_0_K_eV": {"HSE06": 0.55, "DD-r²SCAN": 0.55, "HISS": 0.57, "r²SCAN": 0.53}, "absorbed_light_that_frees_the_carrier_eV": {"HSE06": 5.24, "DD-r²SCAN": 5.63, "HISS": 5.58, "r²SCAN": 4.79}, "doubts_on_the_cross_section": "In HSE06 the capture releases over three times its relaxation energy, where one vibration gives far too little, and other routes usually take over. An attractive centre often captures much faster through its hydrogen-like states.", "direct_multiphonon_cross_section_at_300_K_cm²": {"HSE06": "under 1e-24", "DD-r²SCAN": "under 1e-24", "HISS": "under 1e-24", "r²SCAN": "under 1e-24"}, "in_HSE06": {"coupling_eV_per_u½Å": 0.022, "coupling_taken_at": "N_O(+1)", "Sommerfeld_factor_at_300_K": 20.0}}, "hole_capture": {"reaction": "N_O(+1) + h⁺ → N_O(+2)", "centre": "repulsive", "energy_released_eV": {"HSE06": 2.1, "DD-r²SCAN": 2.54, "HISS": 2.73, "r²SCAN": 1.3}, "barrier_rests_on_an_extended_curve_in": "r²SCAN", "barrier_on_the_curves_eV": {"r²SCAN": 0.01}, "Marcus's_barrier_eV": {"HSE06": 0.15, "DD-r²SCAN": 0.31, "HISS": 0.37, "r²SCAN": 0.0}, "emitted_light_eV": {"HSE06": 0.85, "DD-r²SCAN": 1.25, "HISS": 1.38, "r²SCAN": 0.15}, "its_width_at_0_K_eV": {"HSE06": 0.54, "DD-r²SCAN": 0.55, "HISS": 0.57}, "absorbed_light_that_frees_the_carrier_eV": {"HSE06": 3.33, "DD-r²SCAN": 3.81, "HISS": 4.04, "r²SCAN": 2.47}, "direct_multiphonon_cross_section_at_300_K_cm²": {"HSE06": 5.9e-19, "DD-r²SCAN": 1e-20, "HISS": 3.1e-21, "r²SCAN": 2.6e-17}, "its_range_among_the_hybrids_in_decades": 2.3, "in_HSE06": {"coupling_eV_per_u½Å": 0.01, "coupling_taken_at": "N_O(+2)", "Sommerfeld_factor_at_300_K": 0.0097, "coefficient_at_300_K_cm³_per_s": 3.7e-12, "cross_section_cm²": {"150 K": 5.4e-20, "450 K": 2.5e-18}, "its_activation_energy_near_300_K_eV": 0.09}}, "agreement_between_methods": {"the_level_lies": {"in the gap's lower half": "HSE06, DD-r²SCAN, HISS and r²SCAN"}, "the_lower_barrier_on_the_curves_is": {"the hole's": "HSE06, DD-r²SCAN, HISS and r²SCAN"}, "the_electron's_capture_is": {"inverted": "HSE06, DD-r²SCAN, HISS and r²SCAN"}, "the_hole's_capture_is": {"inverted": "HSE06, DD-r²SCAN, HISS and r²SCAN"}, "range_of_λ_among_the_hybrids_as_percent_of_its_mean": 6}, "atoms_in_HSE06": {"orbital_that_takes_the_carrier": "By Löwdin's projections at x = 0.5 and one k-point, which can make like atoms differ, it has 64% on N1 (mostly p), 10% on O1 (mostly p) and 5% on Hf1 (mostly d), and 1% on the half of the atoms that is furthest from the defect.", "bonds_and_near_distances_that_change_most_Å_from_+2_to_+1": ["Hf3–N1 3.249 → 2.990", "O1–N1 1.377 → 1.531", "Hf2–O1 2.969 → 2.855", "Hf1–N1 2.096 → 2.008", "Hf2–N1 2.195 → 2.119", "Hf1–O5 2.069 → 2.136"], "columns": "atom | place at x = 0, in Å from the defect's middle | move to x = 1, in Å | moments at x = 0 and 1, in μB | Bader charges likewise", "nearest_atoms": ["N1 | 0.00 0.00 0.00 | -0.18 -0.06 0.07 | 0.66 0.00 | -0.52 -0.98", "O1 | 1.34 0.30 0.14 | -0.02 -0.03 -0.01 | 0.15 0.00 | -0.90 -1.01", "Hf1 | -0.11 1.78 1.10 | -0.02 -0.08 -0.06 | 0.03 0.00 | 2.70 2.68", "Hf2 | -0.31 -1.25 -1.77 | 0.00 0.06 0.07 | 0.01 0.00 | 2.75 2.74", "O2 | 1.02 -2.23 -0.40 | 0.01 -0.04 0.00 | 0.01 0.00 | -1.38 -1.38", "O3 | 0.54 0.48 -2.44 | 0.02 -0.01 -0.05 | 0.03 0.00 | -1.36 -1.37", "Hf3 | -2.83 -1.26 0.98 | 0.06 0.00 0.00 | 0.01 0.00 | 2.76 2.76", "O4 | -2.07 -0.10 2.56 | -0.04 -0.04 0.08 | 0.01 0.00 | -1.40 -1.40", "O5 | 1.20 2.93 2.21 | 0.00 -0.02 -0.01 | 0.00 0.00 | -1.38 -1.39"]}, "curves_in_HSE06": {"columns": "x | Q in u½Å | the cell's energy in eV above its own minimum, of N_O(+2) | of N_O(+1). Brackets mark a point that the curve leaves out, as one charge's electrons are changing their state there or before it, and a dash one that wasn't obtained.", "points": ["-1.44 | -3.95 | 2.614 | 6.100", "-1.08 | -2.96 | 1.414 | 4.351", "-0.72 | -1.99 | 0.615 | 2.933", "-0.37 | -1.01 | 0.152 | 1.803", "0.00 | 0.00 | 0.000 | 0.940", "0.25 | 0.69 | 0.066 | 0.520", "0.50 | 1.37 | 0.255 | 0.227", "0.75 | 2.06 | 0.557 | 0.056", "1.00 | 2.75 | 0.960 | 0.000", "1.39 | 3.83 | 1.770 | 0.132", "1.84 | 5.07 | (2.855) | 0.587", "2.32 | 6.37 | (3.671) | 1.383", "2.84 | 7.80 | – | 2.573"]}, "host_crystal": {"primitive_cell_Å": ["0.0000 5.0301 0.0000", "0.0000 0.0000 5.0588", "5.2461 0.0000 0.0000"], "supercell_matrix": [[-2, 1, -1], [1, -2, -1], [-1, -2, 1]], "nearest_image_Å": 12.4, "means_over_directions_in_r²SCAN": {"optical_permittivity": 4.71, "static_permittivity": 21.6, "mean_longitudinal_optical_phonon_meV": 81}, "masses_of_one_band_and_valley_in_HSE06": {"electron": {"density_of_states": 1.9, "harmonic_mean": 1.8}, "hole": {"density_of_states": 3.5, "harmonic_mean": 1.9}}}, "notes_on_the_results": {"notes_with_values_in_HSE06_unless_they_name_another_method": ["This N_O(+1) lies 0.38 eV above the lowest that was found at that charge, and so is metastable. The level between the two charges' lowest states is at 1.73 eV from the valence band's edge."]}, "run_times": ["HSE06 relaxation and search for lower electronic states in our DFT code, 4 runs (144 atoms): 30 to 40 s each on one H100.", "HSE06 in our DFT code: both charges' relaxations, the points of both curves, and the searches for lower electronic states (144 atoms): 235 s on one H100.", "HSE06 relaxation of the perfect supercell, and band edges in the primitive cell, in our DFT code (144 atoms): 20 s on one H200.", "HSE06 electron–phonon couplings with the band edges in our DFT code (144 atoms): 186 s on one H100.", "DD-r²SCAN in our DFT code: both charges' relaxations, the points of both curves, and the searches for lower electronic states (144 atoms): 276 s on one H100.", "DD-r²SCAN relaxation of the perfect supercell, and band edges in the primitive cell, in our DFT code (144 atoms): 23 s on one H200.", "HISS in our DFT code: both charges' relaxations, the points of both curves, and the searches for lower electronic states (144 atoms): 323 s on one H100.", "HISS relaxation of the perfect supercell, and band edges in the primitive cell, in our DFT code (144 atoms): 46 s on one H200.", "r²SCAN in our DFT code: both charges' relaxations, the points of both curves, and the searches for lower electronic states (144 atoms): 1,133 s on 32 vCPUs (AMD EPYC 9755).", "r²SCAN relaxation of the perfect supercell, and band edges in the primitive cell, in our DFT code (144 atoms): 34 s on 32 vCPUs (AMD EPYC)."]}